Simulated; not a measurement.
{"subject": "A step of wet etching: the Si–Br bond of Si(SiH₃)₃–Br, attacked in water by water, helped by H₃PO₄, with 3 further water molecules", "context": "The cluster is a free molecule that stands for one site of silicon after a halogen's etch, with no lattice to hold it. The etchant is met in hot phosphoric acid. Clusters and etchants are crossed systematically, so this needn't be a workable etch, and one step's rate isn't a film's etch rate.", "cluster_smiles": "[SiH3][Si:1]([SiH3])([SiH3])[Br:2]", "etchant_smiles": "[OH2:3].OP(O)(O)=O", "numbered_atoms": "1 is the centre, 2 leaves it, and 3 or an atom like it attacks. Protons on N, O, S and halogens are free to move, so the names are of the starting forms.", "total_charge": 0, "method": {"search": "A learned potential (OrbMol-v2), with a correction for the solvent that we fitted to DFT, searched at random for the complexes, intermediates and saddles, with protons passing directly or by way of the other molecules. It kept only paths on which the named etchant breaks the named bond, though a water may bind the centre too, and which leave the cluster's other bonds whole. So an attack by another of the molecules, on another bond or on a capping group may be faster. Most of that search ran on a quicker network that we taught to copy the potential, which then refined the lowest. All structures are closed shells, so no path by way of radicals, or of the solid's own electrons and holes, was searched.", "structures_and_vibrations": "B3LYP-D4 in PySCF, in a C-PCM continuum of water with SMD's radii (but at least 2 Å for metals), then converged the lowest candidates, followed each saddle downhill to both its ends by relaxations in short steps, and gave the vibrations, by differences of its forces. Its basis is def2-SVP on H to F, and def2-TZVP on heavier atoms without the main groups' f functions, with diffuse functions on N, chalcogens and halogens. Every structure, vibration and energy here is from DFT or beyond. ", "energies": "Final energies are single points by PySCF, in the def2-TZVPD basis with density fitting, in SMD's continuum of water at 25 °C, with SMD18's radii for Br and I and at least 2 Å for each metal. Elements past Kr have def2's scalar-relativistic core potentials, and there is no other relativity, no spin–orbit coupling and no counterpoise correction. The second continuum is C-PCM, with 1.2 times the van der Waals radii (1.32 Å for H, and at least 2.4 Å for metals) and no surface tensions. The values in a vacuum are on the same structures. There most ions with two or more negative charges don't bind their last electrons, which only the basis holds in. CCSD(T) is a composite estimate of its basis limit in a vacuum, with ωB97M-V's solvation energy added: Hartree–Fock in quadruple zeta, MP2's correlation extrapolated from triple and quadruple zeta (both by PySCF), and Psi4's DLPNO-CCSD(T) less its local MP2 in triple zeta, with its normal cut-offs, but for a tight one on pairs and looser ones on triples. The bases are jun-cc-pV(n+d)Z for H, B to F and Al to Cl, cc-pwCVnZ for the d block, and aug-cc-pwCVnZ less its highest diffuse shell for the heavier p block, with core potentials from Cu on. The d block's outer cores and the heavier p block's d shells are correlated, and other cores are frozen. On 14 small reactions of ours, the local approximation was 0.014 eV (0.6% of their mean size) from canonical CCSD(T) on average, and at most 0.04 eV (3%), and bound every complex a little too weakly.", "charges_and_bond_orders": "Charges, Wiberg's bond orders (both in intrinsic atomic orbitals) and frontier levels are ωB97M-V's in SMD. Atoms are numbered by their lines in that point's own structure, and angles are in degrees.", "free_energies": "A free energy adds to each method's energy the zero-point and thermal terms of a rigid rotor and harmonic oscillator, with Grimme's free-rotor entropy for soft modes, at 1 mol/L. Each state is the lowest arrangement that was found for it, with no symmetry number or entropy of conformers, so values are for one bond. Changes of conformer and of hydrogen bonds, the moves of protons away from an intermediate's centre or within the reactants' and products' complexes, and a metal's uptake of water are all taken to be fast.", "barriers_and_rates": "The barrier is the largest rise in free energy along the path, from the separate reactants, their complex, or any intermediate that is reached before that rise's top. B3LYP-D4, with estimated thermal terms, judges which minima off the path are so reached. But where such a minimum seemed deep enough to raise the barrier, and its way in lay within about 30 kJ/mol of that top, ωB97M-V at 25 °C settles it for all methods. Every method's barrier is along the path that is lowest by ωB97M-V, which needn't be its own lowest. Rates are Eyring's, with no tunnelling or recrossing. The continuum is that of pure water at 25 °C at every temperature, which is a rough stand-in for a hot or concentrated bath, and its own entropy is counted in the energy. Bringing molecules together costs a gas's entropy here, so a barrier from the separate reactants probably grows too fast with temperature, by roughly 15 kJ/mol in 100 K, and these rates give no reliable activation energy. One sort of minimum off the path doesn't count towards the barrier: one with another of the molecules on its centre, if breaking the named bond from there was found to be clearly easier than returning to the path."}, "known_errors": "These calculations missed their check against measurements, in every method. On 31 measured rates of molecules in water, ωB97M-V's barriers are 13 kJ/mol (17%) off on average, which is over a hundredfold in rate. It orders 49 of 53 clearly different pairs of molecules' rates rightly, but its differences are about as far off as the measured ones are large. Against 19 etch rates of Si, Ge and their compounds, each taken as one site's barrier, it's 27 kJ/mol (30%) off, and orders only 16 of 21 clear pairs rightly, so it doesn't predict selectivities. Its 22 activation energies are 30 kJ/mol (51%) too low on average. No molecule tested an oxidation, fluoride's attack on Si, or any bond of Si or Ge but Si–O, and nothing tested HfO₂, ZrO₂, a low-k film or any III–V compound but AlN. Water's own path also runs in such a bath, so a barrier above water's doesn't mean that this etchant slows the step. In our own tests, three new searches in place of the one, with an earlier and less thorough way of following them up, moved 102 barriers by 4 kJ/mol (6%) on average, 13 of them by over 10, and by at most 26. Converging and vibrating the structures again in a triple-zeta basis on every atom moved 21 smaller cases' barriers by 1.2 kJ/mol (1.4%) on average, and by at most 4. The forces leave out the grid's response. Adding it, on a finer grid, moved 34 structures' free energies by 0.3 kJ/mol on average (0.4% of a typical barrier), and by at most 3.", "separate_reactants": {"about": "The zero of every level is the cluster alone at 1 mol/L, and the etchant together with its waters at 1 mol/L, each in the continuum.", "cluster": {"centre": "Si2", "centre's_charge": 0.14, "centre's_neighbours": [{"atoms": "Si2–Br5", "group": "Br, which leaves", "length_ang": 2.303, "bond_order": 0.86, "charge": -0.32, "hydrogen_bonds_accepted": 0}, {"atoms": "Si2–Si1", "group": "SiH₃", "length_ang": 2.346, "bond_order": 0.97, "charge": 0.42, "angle_from_the_leaving_atom": 106}, {"atoms": "Si2–Si3", "group": "SiH₃", "length_ang": 2.346, "bond_order": 0.97, "charge": 0.42, "angle_from_the_leaving_atom": 106}, {"atoms": "Si2–Si4", "group": "SiH₃", "length_ang": 2.346, "bond_order": 0.97, "charge": 0.42, "angle_from_the_leaving_atom": 106}], "highest_filled_eV": -9.547, "lowest_empty_eV": 0.407}, "etchant_with_its_waters": {"molecules": "H₃PO₄ + 4 H₂O", "highest_filled_eV": -11.133}}, "mechanism": "associative: the centre takes a new group, and the bond breaks afterwards", "lowest_path_found": [{"point": "the reactants' complex", "molecules": "Si₄H₉Br + H₃PO₄ + 4 H₂O", "free_energy_at_25_C_kJ_per_mol": {"ωB97M-V": 20.6, "PBE0-D3(BJ)": 23.3, "r²SCAN-D4": 25.4, "LC-ωPBE-D3(BJ)": 19.2, "ωB97M-V in C-PCM": 26.4}, "energy_without_thermal_terms_by_ωB97M-V_kJ_per_mol": -39.6, "centre": "Si2", "centre's_charge": 0.16, "centre's_neighbours": [{"atoms": "Si2–Br5", "group": "Br, which leaves", "length_ang": 2.353, "bond_order": 0.78, "charge": -0.39, "hydrogen_bonds_accepted": 0}, {"atoms": "Si2–Si1", "group": "SiH₃", "length_ang": 2.348, "bond_order": 0.98, "charge": 0.42, "angle_from_the_leaving_atom": 102}, {"atoms": "Si2–Si3", "group": "SiH₃", "length_ang": 2.349, "bond_order": 0.98, "charge": 0.43, "angle_from_the_leaving_atom": 101}, {"atoms": "Si2–Si4", "group": "SiH₃", "length_ang": 2.345, "bond_order": 0.97, "charge": 0.45, "angle_from_the_leaving_atom": 103}], "imaginary_modes_counted_as_real_per_cm": ["16i"]}, {"point": "held point 1", "what": "No clearly lower saddle was found for this part, in which Si2–O6 forms. So B3LYP-D4 held that bond at a series of lengths, and relaxed each structure from its neighbour, starting from an arrangement that the learned potential had searched for. This is that scan's highest point.", "scan's_lengths_ang": [2.05, 2.21, 2.37, 2.53], "scan's_B3LYP-D4_energies_above_a_minimum_with_the_bond_whole_kJ_per_mol": [8.4, 8.4, 8.4, 8.0], "free_energy_at_25_C_kJ_per_mol": {"ωB97M-V": 33.4, "PBE0-D3(BJ)": 36.4, "r²SCAN-D4": 36.8, "LC-ωPBE-D3(BJ)": 34.5, "ωB97M-V in C-PCM": 34.7}, "energy_without_thermal_terms_by_ωB97M-V_kJ_per_mol": -30.6, "centre": "Si2", "centre's_charge": 0.25, "centre's_neighbours": [{"atoms": "Si2–Br5", "group": "Br, which leaves", "length_ang": 2.626, "bond_order": 0.45, "charge": -0.57, "hydrogen_bonds_accepted": 0}, {"atoms": "Si2–Si1", "group": "SiH₃", "length_ang": 2.341, "bond_order": 0.98, "charge": 0.43, "angle_from_the_leaving_atom": 87}, {"atoms": "Si2–Si3", "group": "SiH₃", "length_ang": 2.34, "bond_order": 0.98, "charge": 0.42, "angle_from_the_leaving_atom": 87}, {"atoms": "Si2–Si4", "group": "SiH₃", "length_ang": 2.341, "bond_order": 0.98, "charge": 0.42, "angle_from_the_leaving_atom": 87}, {"atoms": "Si2–O6", "group": "OH₂", "length_ang": 2.05, "bond_order": 0.32, "charge": -0.69, "hydrogen_bonds_accepted": 1, "angle_from_the_leaving_atom": 178}]}, {"point": "intermediate 1", "what": "an adduct", "molecules": "Si₄H₁₁OBr + H₃PO₄ + 3 H₂O", "free_energy_at_25_C_kJ_per_mol": {"ωB97M-V": 23.4, "PBE0-D3(BJ)": 27.9, "r²SCAN-D4": 28.5, "LC-ωPBE-D3(BJ)": 25.5, "ωB97M-V in C-PCM": 22.6}, "energy_without_thermal_terms_by_ωB97M-V_kJ_per_mol": -39.4, "centre": "Si2", "centre's_charge": 0.31, "centre's_neighbours": [{"atoms": "Si2–Br5", "group": "Br, which leaves", "length_ang": 2.796, "bond_order": 0.31, "charge": -0.66, "hydrogen_bonds_accepted": 0}, {"atoms": "Si2–Si1", "group": "SiH₃", "length_ang": 2.34, "bond_order": 0.98, "charge": 0.42, "angle_from_the_leaving_atom": 82}, {"atoms": "Si2–Si3", "group": "SiH₃", "length_ang": 2.339, "bond_order": 0.98, "charge": 0.42, "angle_from_the_leaving_atom": 83}, {"atoms": "Si2–Si4", "group": "SiH₃", "length_ang": 2.34, "bond_order": 0.98, "charge": 0.4, "angle_from_the_leaving_atom": 83}, {"atoms": "Si2–O6", "group": "OH₂", "length_ang": 1.892, "bond_order": 0.43, "charge": -0.71, "hydrogen_bonds_accepted": 0, "angle_from_the_leaving_atom": 177}]}, {"point": "saddle 1", "what": "Between the two ends of its descents, Si2–Br5 breaks, H24 moves from O6 to O11 and H26 moves from O7 to O14.", "unstable_mode_per_cm": "589i", "that_mode_mostly_changes": ["O11–H24", "O6–H24"], "free_energy_at_25_C_kJ_per_mol": {"PBE0-D3(BJ)": 28.3, "r²SCAN-D4": 26.5, "LC-ωPBE-D3(BJ)": 25.2, "ωB97M-V in C-PCM": 34.8}, "energy_without_thermal_terms_by_ωB97M-V_kJ_per_mol": -31.2, "centre": "Si2", "centre's_charge": 0.37, "centre's_neighbours": [{"atoms": "Si2–Br5", "group": "Br, which leaves", "length_ang": 3.061, "bond_order": 0.17, "charge": -0.69, "hydrogen_bonds_accepted": 1}, {"atoms": "Si2–Si1", "group": "SiH₃", "length_ang": 2.347, "bond_order": 0.98, "charge": 0.41, "angle_from_the_leaving_atom": 81}, {"atoms": "Si2–Si3", "group": "SiH₃", "length_ang": 2.346, "bond_order": 0.98, "charge": 0.41, "angle_from_the_leaving_atom": 77}, {"atoms": "Si2–Si4", "group": "SiH₃", "length_ang": 2.351, "bond_order": 0.97, "charge": 0.39, "angle_from_the_leaving_atom": 77}, {"atoms": "Si2–O6", "group": "OH₂", "length_ang": 1.785, "bond_order": 0.55, "charge": -0.77, "hydrogen_bonds_accepted": 0, "angle_from_the_leaving_atom": 175}], "other_changing_bonds": [{"atoms": "O6–H24", "length_ang": 1.181, "bond_order": 0.44}, {"atoms": "O7–H26", "length_ang": 1.396, "bond_order": 0.26}, {"atoms": "O11–H24", "length_ang": 1.231, "bond_order": 0.4}, {"atoms": "O14–H26", "length_ang": 1.071, "bond_order": 0.57}]}, {"point": "the products' complex", "molecules": "Si₄H₁₀O + H₃PO₄ + Br⁻ + H₃O⁺ + 2 H₂O", "free_energy_at_25_C_kJ_per_mol": {"ωB97M-V": 16.3, "PBE0-D3(BJ)": 8.5, "r²SCAN-D4": 5.7, "LC-ωPBE-D3(BJ)": 14.1, "ωB97M-V in C-PCM": 12.9}, "energy_without_thermal_terms_by_ωB97M-V_kJ_per_mol": -43.4, "centre": "Si2", "centre's_charge": 0.48, "centre's_neighbours": [{"atoms": "Si2–Br5", "group": "Br, which leaves", "length_ang": 5.264, "bond_order": 0, "charge": -0.72, "hydrogen_bonds_accepted": 3}, {"atoms": "Si2–Si1", "group": "SiH₃", "length_ang": 2.354, "bond_order": 0.96, "charge": 0.36}, {"atoms": "Si2–Si3", "group": "SiH₃", "length_ang": 2.35, "bond_order": 0.98, "charge": 0.39}, {"atoms": "Si2–Si4", "group": "SiH₃", "length_ang": 2.354, "bond_order": 0.96, "charge": 0.37}, {"atoms": "Si2–O12", "group": "OH", "length_ang": 1.687, "bond_order": 0.71, "charge": -0.85, "hydrogen_bonds_accepted": 1}]}], "barrier": {"at_25_C_kJ_per_mol": {"ωB97M-V": 33.4, "PBE0-D3(BJ)": 36.4, "r²SCAN-D4": 36.8, "LC-ωPBE-D3(BJ)": 34.5, "ωB97M-V in C-PCM": 34.8}, "range_over_the_methods_kJ_per_mol": 3.4, "that_range_as_percent_of_ωB97M-V's_barrier": 10, "by_ωB97M-V_it_runs": "from the separate reactants to held point 1", "its_parts_by_ωB97M-V_kJ_per_mol": {"energy_in_a_vacuum": -42.6, "the_continuum": 12.0, "zero_point_energy": 6.7, "thermal_enthalpy": -0.6, "minus_T_times_entropy": 57.9}, "the_same_rise_by_the_structures'_B3LYP-D4_kJ_per_mol": 43.9}, "rates": [{"celsius": 25, "barrier_by_ωB97M-V_kJ_per_mol": 33.4, "log10_of_the_rate_per_second_with_1_mol_per_L_of_etchant": {"ωB97M-V": 6.9, "PBE0-D3(BJ)": 6.4, "r²SCAN-D4": 6.3, "LC-ωPBE-D3(BJ)": 6.8, "ωB97M-V in C-PCM": 6.7}, "log10_of_the_dilute_rate_constant_from_the_separate_reactants_by_ωB97M-V_L_per_mol_s": 6.9}, {"celsius": 80, "barrier_by_ωB97M-V_kJ_per_mol": 44.4, "log10_of_the_rate_per_second_with_1_mol_per_L_of_etchant": {"ωB97M-V": 6.3, "PBE0-D3(BJ)": 5.8, "r²SCAN-D4": 5.8, "LC-ωPBE-D3(BJ)": 6.1, "ωB97M-V in C-PCM": 6.0}}, {"celsius": 160, "barrier_by_ωB97M-V_kJ_per_mol": 60.4, "log10_of_the_rate_per_second_with_1_mol_per_L_of_etchant": {"ωB97M-V": 5.7, "PBE0-D3(BJ)": 5.3, "r²SCAN-D4": 5.3, "LC-ωPBE-D3(BJ)": 5.5, "ωB97M-V in C-PCM": 5.2}}], "other_minima": [{"point": "intermediate 2", "what": "an adduct", "molecules": "Si₄H₁₂PO₄Br + 4 H₂O", "free_energy_at_25_C_kJ_per_mol": {"ωB97M-V": 1.2, "PBE0-D3(BJ)": 6.1, "r²SCAN-D4": 7.1, "LC-ωPBE-D3(BJ)": 2.7, "ωB97M-V in C-PCM": -4.0}, "energy_without_thermal_terms_by_ωB97M-V_kJ_per_mol": -58.9, "centre": "Si2", "centre's_charge": 0.36, "centre's_neighbours": [{"atoms": "Si2–Br5", "group": "Br, which leaves", "length_ang": 2.916, "bond_order": 0.23, "charge": -0.7, "hydrogen_bonds_accepted": 0}, {"atoms": "Si2–Si1", "group": "SiH₃", "length_ang": 2.34, "bond_order": 0.98, "charge": 0.4, "angle_from_the_leaving_atom": 79}, {"atoms": "Si2–Si3", "group": "SiH₃", "length_ang": 2.338, "bond_order": 0.98, "charge": 0.42, "angle_from_the_leaving_atom": 80}, {"atoms": "Si2–Si4", "group": "SiH₃", "length_ang": 2.341, "bond_order": 0.98, "charge": 0.41, "angle_from_the_leaving_atom": 79}, {"atoms": "Si2–O11", "group": "O(P)", "length_ang": 1.804, "bond_order": 0.49, "charge": -0.96, "hydrogen_bonds_accepted": 0, "angle_from_the_leaving_atom": 179}]}], "ways_into_side_wells": [{"from": "the reactants' complex", "to": "intermediate 2", "point": "saddle 2", "what": "Between the two ends of its descents, Si2–O11 forms.", "unstable_mode_per_cm": "57i", "that_mode_mostly_changes": ["Si2–O11"], "free_energy_at_25_C_kJ_per_mol": {"ωB97M-V": 24.3, "PBE0-D3(BJ)": 29.4, "r²SCAN-D4": 32.0, "LC-ωPBE-D3(BJ)": 25.4, "ωB97M-V in C-PCM": 26.1}, "energy_without_thermal_terms_by_ωB97M-V_kJ_per_mol": -32.5, "centre": "Si2", "centre's_charge": 0.22, "centre's_neighbours": [{"atoms": "Si2–Br5", "group": "Br, which leaves", "length_ang": 2.466, "bond_order": 0.62, "charge": -0.5, "hydrogen_bonds_accepted": 0}, {"atoms": "Si2–Si1", "group": "SiH₃", "length_ang": 2.341, "bond_order": 0.98, "charge": 0.43, "angle_from_the_leaving_atom": 93}, {"atoms": "Si2–Si3", "group": "SiH₃", "length_ang": 2.339, "bond_order": 0.97, "charge": 0.44, "angle_from_the_leaving_atom": 99}, {"atoms": "Si2–Si4", "group": "SiH₃", "length_ang": 2.34, "bond_order": 0.97, "charge": 0.44, "angle_from_the_leaving_atom": 98}, {"atoms": "Si2–O11", "group": "O(P)", "length_ang": 2.248, "bond_order": 0.2, "charge": -1.0, "hydrogen_bonds_accepted": 0, "angle_from_the_leaving_atom": 176}]}], "net_reaction": {"about": "That bond's reaction with the neutral reagent, between separate molecules in the continuum with no explicit water, each at 1 mol/L but for water, which is pure. Against eight measured equilibria, ωB97M-V's net reactions are 28 kJ/mol (109%) too favourable for the four in which HF replaces a borate's OH, and 6 (47%) off on average for the rest.", "smiles": "O + [SiH3][Si]([SiH3])([SiH3])Br >> Br + O[Si]([SiH3])([SiH3])[SiH3]", "free_energy_at_25_C_kJ_per_mol": {"ωB97M-V": 26.5, "PBE0-D3(BJ)": 33.8, "r²SCAN-D4": 24.9, "LC-ωPBE-D3(BJ)": 29.1, "CCSD(T)": 30.1, "ωB97M-V in C-PCM": 20.0}, "energy_without_thermal_terms_by_ωB97M-V_kJ_per_mol": 43.5}, "other_saddles_or_held_points": {"about": "These are the structures' own B3LYP-D4 energies, with no thermal terms, above the reactants' complex. None is on the paths above.", "list": [{"between": ["intermediate 2", "a side reaction's product"], "is_a_saddle": false, "energy_kJ_per_mol": 16.4, "changing_bonds_ang": ["Si–Br 4.71"]}, {"between": ["the reactants' complex", "the products' complex"], "is_a_saddle": true, "energy_kJ_per_mol": 23.4, "changing_bonds_ang": ["Si–Br 2.81", "Si–O 1.90", "O–H 1.25", "O–H 1.18"]}]}, "starts_in_the_search": 10826, "doubts": ["Some of these results are doubtful; see the notes after them."], "series": ["Si–Br, with H or SiH₃ on the centre, in which what changes is the number of SiH₃ groups on the centre", "Si(SiH₃)₃–Br with each etchant"], "structures_ang": {"the separate cluster": ["Si 1.921 -0.595 1.038", "Si -0.146 0.277 0.353", "Si -1.798 -1.371 0.111", "Si 0.032 1.670 -1.526", "Br -0.856 1.632 2.076", "H 1.742 -1.371 2.292", "H 2.877 0.517 1.278", "H 2.455 -1.486 -0.024", "H -1.923 -2.139 1.376", "H -3.098 -0.729 -0.208", "H -1.415 -2.291 -0.992", "H 0.496 0.867 -2.688", "H -1.294 2.265 -1.833", "H 1.008 2.754 -1.251"], "the reactants' complex": ["Si 2.874 -0.864 -1.324", "Si 0.715 -0.862 -2.249", "Si 0.163 1.239 -3.141", "Si -0.908 -2.091 -1.085", "Br 1.037 -2.131 -4.204", "O -3.616 1.096 -1.504", "O -0.037 2.428 1.556", "P -0.788 1.301 0.764", "O -1.875 0.647 1.691", "O -1.604 2.139 -0.266", "O 0.152 0.289 0.189", "O -1.105 -1.335 3.161", "O 1.971 1.581 2.958", "O 1.431 -1.005 2.226", "H 3.117 0.345 -0.499", "H 3.063 -2.068 -0.471", "H 3.875 -0.903 -2.422", "H 0.877 1.378 -4.438", "H 0.595 2.341 -2.248", "H -1.296 1.348 -3.398", "H -0.356 -2.609 0.190", "H -2.127 -1.292 -0.818", "H -1.310 -3.263 -1.913", "H -3.356 0.932 -2.426", "H -3.823 0.216 -1.148", "H 0.752 2.113 2.121", "H -1.573 -0.133 2.278", "H -2.382 1.684 -0.741", "H -1.171 -1.122 4.105", "H -0.136 -1.356 2.961", "H 1.922 0.603 2.825", "H 1.839 1.719 3.909", "H 2.039 -1.716 1.976", "H 1.044 -0.650 1.388"], "held point 1": ["Si -1.985 -1.213 3.319", "Si -1.284 0.350 1.724", "Si -2.900 1.507 0.488", "Si 0.977 0.958 1.692", "Br -1.603 2.172 3.588", "O -1.001 -1.118 0.321", "O 2.714 -0.317 -2.034", "P 1.414 -1.087 -2.384", "O 1.616 -2.557 -1.908", "O 1.443 -1.167 -3.966", "O 0.153 -0.457 -1.874", "O -0.045 2.277 -1.653", "O 1.091 -3.032 0.559", "O 2.628 2.207 -1.861", "H -3.332 -0.856 3.830", "H -1.025 -1.231 4.452", "H -2.053 -2.588 2.748", "H -2.523 2.931 0.320", "H -4.194 1.439 1.218", "H -3.100 0.902 -0.857", "H 1.545 0.719 3.043", "H 1.120 2.396 1.356", "H 1.758 0.160 0.714", "H -1.782 -1.652 0.092", "H -0.567 -0.852 -0.563", "H 2.678 0.722 -1.962", "H 1.441 -2.748 -0.912", "H 0.655 -1.567 -4.375", "H -0.550 2.651 -2.390", "H -0.090 1.301 -1.776", "H 0.336 -2.423 0.701", "H 1.791 -2.709 1.148", "H 1.651 2.382 -1.774", "H 3.021 2.501 -1.024"], "intermediate 1": ["Si -1.844 -1.151 3.341", "Si -1.234 0.294 1.604", "Si -2.948 1.391 0.451", "Si 0.912 1.225 1.686", "Br -1.777 2.238 3.540", "O -0.940 -1.055 0.310", "O 2.604 -0.290 -2.065", "P 1.320 -1.076 -2.424", "O 1.510 -2.529 -1.871", "O 1.407 -1.251 -3.994", "O 0.038 -0.436 -1.990", "O -0.156 2.303 -1.749", "O 0.919 -2.896 0.693", "O 2.514 2.226 -1.943", "H -3.251 -0.913 3.750", "H -0.954 -0.976 4.515", "H -1.736 -2.573 2.900", "H -2.664 2.835 0.280", "H -4.225 1.232 1.194", "H -3.138 0.790 -0.901", "H 1.478 1.088 3.053", "H 0.901 2.660 1.311", "H 1.823 0.510 0.750", "H -0.625 -0.767 -0.613", "H -0.310 -1.793 0.558", "H 2.567 0.756 -2.013", "H 1.325 -2.674 -0.895", "H 0.636 -1.681 -4.405", "H -0.204 1.328 -1.877", "H -0.658 2.682 -2.486", "H 1.608 -2.635 1.327", "H 0.663 -3.801 0.936", "H 1.537 2.404 -1.865", "H 2.903 2.532 -1.109"], "saddle 1": ["Si -2.454 -0.389 2.935", "Si -1.132 0.001 1.035", "Si -2.375 0.933 -0.723", "Si 1.031 0.688 1.647", "Br -1.560 2.896 1.931", "O -0.884 -1.632 0.357", "O 1.940 0.008 -1.650", "P 1.511 -1.389 -1.991", "O 2.312 -2.450 -1.137", "O 1.980 -1.664 -3.482", "O 0.014 -1.668 -1.879", "O 0.357 3.866 -0.599", "O 1.143 -3.190 1.168", "O 1.003 2.169 -2.376", "H -3.804 0.217 2.795", "H -1.814 0.139 4.166", "H -2.640 -1.859 3.120", "H -1.695 2.053 -1.413", "H -3.696 1.389 -0.225", "H -2.632 -0.127 -1.741", "H 1.042 1.038 3.090", "H 1.568 1.824 0.867", "H 1.964 -0.463 1.478", "H -0.481 -1.663 -0.752", "H -0.263 -2.246 0.834", "H 1.366 1.220 -2.039", "H 1.895 -2.727 -0.270", "H 1.760 -2.545 -3.833", "H -0.203 3.558 0.154", "H 1.156 4.232 -0.185", "H 1.633 -2.891 1.952", "H 1.021 -4.147 1.284", "H 0.209 2.015 -2.918", "H 0.732 2.803 -1.600"], "the products' complex": ["Si -0.586 -0.526 3.006", "Si 1.292 -0.719 1.600", "Si 1.617 -2.965 0.989", "Si 3.184 0.089 2.744", "Br -3.182 1.669 0.192", "O -0.035 2.871 -2.616", "O -1.246 -2.855 -2.353", "P -1.237 -1.302 -2.076", "O -1.865 -1.152 -0.641", "O -2.003 -0.630 -3.161", "O 0.249 -0.845 -2.000", "O 1.097 0.145 0.165", "O -2.330 1.896 -2.926", "O -0.011 2.540 0.103", "H -0.904 0.901 3.270", "H -1.787 -1.191 2.441", "H -0.245 -1.180 4.300", "H 2.820 -3.114 0.127", "H 0.439 -3.490 0.249", "H 1.807 -3.772 2.223", "H 3.001 1.519 3.113", "H 3.393 -0.699 3.988", "H 4.402 -0.024 1.897", "H 0.643 2.292 -3.000", "H 0.590 -0.448 -1.111", "H 0.265 3.225 0.732", "H -2.235 -0.258 -0.387", "H -2.208 0.892 -3.108", "H -0.699 -3.395 -1.753", "H 0.734 1.077 0.207", "H -2.718 1.941 -2.006", "H -1.362 2.310 -2.844", "H -0.970 2.384 0.271", "H 0.090 2.813 -1.636"], "intermediate 2": ["Si -2.068 -2.750 0.591", "Si -0.171 -2.591 -0.771", "Si 1.287 -4.418 -0.761", "Si -0.409 -1.460 -2.807", "Br -1.768 -4.507 -2.282", "O 1.021 2.167 3.417", "O 1.822 0.922 0.096", "P 0.701 0.011 0.647", "O 0.832 -0.019 2.185", "O -0.689 0.516 0.176", "O 0.840 -1.435 0.175", "O 0.048 4.236 1.881", "O -0.935 2.996 -0.319", "O 1.300 2.446 -1.834", "H -2.296 -4.140 1.059", "H -3.285 -2.261 -0.103", "H -1.882 -1.905 1.808", "H 2.535 -4.070 -0.018", "H 0.683 -5.594 -0.085", "H 1.687 -4.801 -2.139", "H 0.128 -2.248 -3.945", "H -1.827 -1.112 -3.077", "H 0.358 -0.180 -2.766", "H 0.504 2.149 4.237", "H 0.657 2.921 2.888", "H 1.631 1.510 -0.749", "H 0.896 0.897 2.688", "H -0.828 1.525 0.001", "H 0.763 4.854 1.654", "H -0.599 4.772 2.370", "H -0.638 3.521 0.470", "H -1.819 3.316 -0.555", "H 0.440 2.792 -1.500", "H 1.081 1.939 -2.633"], "saddle 2": ["Si -2.143 -2.731 0.504", "Si -0.482 -2.844 -1.143", "Si 1.560 -3.816 -0.543", "Si -0.533 -1.382 -2.969", "Br -1.539 -4.786 -2.233", "O 0.403 1.968 3.618", "O 1.419 1.313 0.087", "P 0.387 0.197 0.499", "O 0.622 -0.021 2.022", "O -1.052 0.745 0.236", "O 0.586 -1.082 -0.244", "O 1.018 3.691 1.592", "O -1.566 3.187 0.836", "O 1.419 2.051 -2.385", "H -2.340 -4.087 1.079", "H -3.425 -2.296 -0.112", "H -1.814 -1.802 1.614", "H 1.774 -3.669 0.921", "H 1.622 -5.263 -0.877", "H 2.673 -3.129 -1.250", "H -1.140 -1.997 -4.178", "H -1.312 -0.164 -2.628", "H 0.853 -0.961 -3.309", "H -0.516 2.116 3.889", "H 0.629 2.727 3.028", "H 1.403 1.588 -0.897", "H 0.501 0.778 2.661", "H -1.261 1.714 0.506", "H 1.395 2.998 1.012", "H 1.606 4.459 1.531", "H -0.698 3.547 1.138", "H -2.157 3.260 1.602", "H 0.551 2.403 -2.639", "H 1.555 1.286 -2.968"]}, "notes_on_the_results": {"doubts": ["A side branch leads to intermediate 2, with another of the molecules bound to the centre. By our calculation of a like case, in which that molecule is the etchant, breaking the named bond from there, or one like it, is easier than returning to the path. That rival reaction may well be the main one, and the barrier leaves its branch out.", "The highest point of the climb is held point 1, and no saddle, so the barrier is only a rough one."]}, "run_times": ["search by a learned potential (OrbMol-v2) plus a model of solvation (34 atoms): 787 s on 32 vCPUs (AMD EPYC).", "convergence of saddles, with the descents to their ends, by B3LYP-D4 in C-PCM water, in PySCF, 5 runs (34 atoms): 1,290 to 1,845 s each on 16 vCPUs (AMD EPYC, Intel Xeon).", "relaxation of the lowest candidates by B3LYP-D4 in C-PCM water, in PySCF, 5 runs (34 atoms): 78 to 1,027 s each on 16 vCPUs (AMD EPYC).", "vibrations by B3LYP-D4 in C-PCM water, in PySCF, 18 runs (34 atoms): 693 to 1,164 s each on 32 vCPUs (AMD EPYC, Intel Xeon).", "def2-TZVPD single points in PySCF, in four functionals in SMD water, and in ωB97M-V also in C-PCM and a vacuum, 9 runs (34 atoms): 982 to 1,439 s each on 8 vCPUs (AMD EPYC).", "search by a learned potential (OrbMol-v2) plus a model of solvation, 5 runs (14 to 34 atoms): 21 to 1,245 s each on 16 vCPUs (AMD EPYC, Intel Xeon).", "relaxed scan of a bond by B3LYP-D4 in C-PCM water, in PySCF (34 atoms): 389 s on 16 vCPUs (AMD EPYC).", "relaxation of the lowest candidates by B3LYP-D4 in C-PCM water, in PySCF, 3 runs (14 to 20 atoms): 30 to 182 s each on 8 vCPUs (AMD EPYC, Intel Xeon).", "vibrations by B3LYP-D4 in C-PCM water, in PySCF, 4 runs (14 to 20 atoms): 125 to 352 s each on 16 vCPUs (AMD EPYC, Intel Xeon).", "def2-TZVPD single points in PySCF, in four functionals in SMD water, and in ωB97M-V also in C-PCM and a vacuum, 6 runs (2 to 20 atoms): 16 to 464 s each on 4 vCPUs (AMD EPYC, Intel Xeon).", "search by a learned potential (OrbMol-v2) plus a model of solvation, 2 runs (2 to 3 atoms): 10 to 18 s each on 4 vCPUs (AMD EPYC).", "relaxation of the lowest candidates by B3LYP-D4 in C-PCM water, in PySCF, 3 runs (2 to 15 atoms): 16 to 36 s each on 4 vCPUs (AMD EPYC).", "vibrations by B3LYP-D4 in C-PCM water, in PySCF, 2 runs (2 to 3 atoms): 7 s each on 4 vCPUs (AMD EPYC)."]}